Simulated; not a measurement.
{"formula": "CsRbSr2As2", "space_group": "P4mm", "property": "band gap", "method": {"name": "HSE06, without phonons or spin–orbit coupling, but for the values that name the coupling", "program": "dft", "known_error": "In our tests on 150 semiconductors to which it gave 1 to 4 eV, HSE06 missed the measured gap by 0.3 eV on average, and was up to about 1 eV too narrow in ionic ones."}, "values": {"band_gap_eV": 1.5, "gap_type": "indirect", "valence_top_at": "M", "conduction_bottom_at": "Γ", "least_direct_gap_eV": 1.74, "least_direct_gap_at": "Γ", "band_gap_with_spin_orbit_eV": 1.5}, "structure": {"cell": {"a": 5.421, "c": 8.104}, "sites": [["Cs", "1a", 0, 0, 0], ["Rb", "1b", 0.5, 0.5, 0.2414], ["Sr", "2c", 0.5, 0, 0.6229], ["As", "1a", 0, 0, 0.4348], ["As", "1b", 0.5, 0.5, 0.8131]], "relaxed_in": "r²SCAN+rVV10", "starting_structure": "a calculated one from the Open Quantum Materials Database"}, "ground_state": {"method": "r²SCAN+rVV10", "program": "dft", "energy_above_hull_meV_per_atom": 16, "band_gap_eV": 1.27, "magnetic_order": "none"}, "notes_on_the_results": {"notes": ["Spin–orbit coupling doesn't change the gap in r²SCAN on this structure, and so is taken not to change HSE06's."]}, "run_times": {"this_property": ["HSE06 single point (6 atoms, 64 k-points): 11 s on 16 vCPUs (AMD EPYC).", "r²SCAN single point, 2 runs (6 atoms): 5 s (36 k-points) and 9 s (150 k-points) on 4 vCPUs (AMD EPYC).", "r²SCAN single point with band energies, 2 runs (6 atoms, 36 k-points): 7 s (bands at 6 k-points) and 8 s (bands at 46 k-points) on 4 vCPUs (AMD EPYC).", "r²SCAN+SOC single point with band energies (6 atoms, 36 k-points, with a search for the band edges over many further k-points): 17 s on 16 vCPUs (AMD EPYC).", "Together these used 9.4 vCPU-minutes.", "Of these, the runs added for a study of the band edges with spin–orbit coupling (methods run: r²SCAN, r²SCAN+SOC) used 6.5 vCPU-minutes.", "A calculation may also rest on runs that weren't added for it."]}}